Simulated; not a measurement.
{"formula": "La3PdAu2Hg2In", "space_group": "Amm2", "property": "relaxed structure and formation energy", "method": {"name": "r²SCAN", "program": "our DFT code", "known_error": "On alloys and other crystals with few anions or none in our tests, it missed measured formation enthalpies by 0.05 eV per atom and volumes by 1.5% on average. Its competing phases and elements may have used any of our builds. Put on one zero, their energies agreed within 0.13 meV per atom in nine of ten, but about one magnetic run in fifty ended in another state."}, "notes": ["A learned potential took the relaxation's first steps, and DFT finished it. No distortion of lower symmetry was looked for, except any that an order of spins or orbitals brings, so the crystal may be unstable against one.", "The values with spin–orbit coupling rest on a further run, with no atom moved. All the others leave it out. In our tests on six compounds, our DFT code and VASP differed by 0.01 eV per atom on average in the coupling's effect on the formation energy.", "The hull is built from a list of measured and predicted phases of these elements, in the same method. Most of those were relaxed by a learned potential and then loosely by DFT, which in a few left the potential's cell as it was.", "In our tests the cohesive energies of 22 transition metals missed by 0.4 eV per atom on average, and a compound carries its elements' errors in proportion.", "The states at the Fermi level are averaged over about 0.1 eV.", "A label such as La1 counts that element's sites, in the structure's order.", "Our list of phases has no other structure of this formula, so none was compared."], "values": {"formation_energy_eV_per_atom": -0.813, "energy_above_hull_meV_per_atom": 0, "cohesive_energy_eV_per_atom": 3.71, "band_gap_eV": 0.0, "states_at_fermi_level_per_eV_per_atom": 0.67, "unenhanced_sommerfeld_coefficient_mJ_per_K2_per_mol_of_atoms": 1.58, "density_g_per_cm3": 10.65, "volume_Å3_per_atom": 24.82, "magnetic_order": "none", "formation_energy_with_spin_orbit_eV_per_atom": -0.847, "band_gap_with_spin_orbit_eV": 0.0, "states_at_fermi_level_with_spin_orbit_per_eV_per_atom": 0.65, "dimensions_of_bonding": 3, "is_polar": true, "nearest_neighbours_Å": {"Pd–In": 2.74, "Pd–Hg": 2.91, "Au–In": 2.99, "La–Au": 3.15}, "neighbours": {"La1": "4 Au at 3.16 Å, 1 Pd at 3.19 Å, 4 Hg at 3.44 Å and 2 In at 3.50 Å", "La2": "4 Au (2 at 3.15 and 2 at 3.19 Å), 1 Pd at 3.22 Å, 4 Hg (2 at 3.39 and 2 at 3.43 Å) and 2 In at 3.53 Å", "Pd": "2 In at 2.74 Å, 4 Hg at 2.91 Å and 3 La (1 at 3.19 and 2 at 3.22 Å)", "Au": "1 In at 2.99 Å, 2 Hg at 3.05 and 3.08 Å and 6 La (2 at 3.15, 2 at 3.16 and 2 at 3.19 Å)", "Hg": "2 Pd at 2.91 Å, 2 Au at 3.05 and 3.08 Å, 6 La (2 at 3.39, 2 at 3.43 and 2 at 3.44 Å) and 1 In at 3.42 Å", "In": "2 Pd at 2.74 Å, 2 Au at 2.99 Å, 2 Hg at 3.42 Å and 6 La (2 at 3.50 and 4 at 3.53 Å)"}, "shortest_distances_of_other_pairs_Å": {"Hg–Hg": 3.58}, "lowest_mixture_of_other_formulas": [{"formula": "La3PdAu2Hg3", "space_group": "P-62m", "share_of_atoms": 0.667, "formation_energy_eV_per_atom": -0.775, "structure_is_from": "OQMD"}, {"formula": "LaAuIn", "space_group": "P-62m", "share_of_atoms": 0.222, "formation_energy_eV_per_atom": -0.866, "structure_is_from": "the Materials Project"}, {"formula": "LaPdIn", "space_group": "P-62m", "share_of_atoms": 0.111, "formation_energy_eV_per_atom": -0.886, "structure_is_from": "OQMD"}], "energy_above_that_mixture_meV_per_atom": -6}, "structure": {"cell": {"a": 4.054, "b": 13.962, "c": 7.892}, "sites": [["La", "2a", 0, 0, 0], ["La", "4d", 0, 0.205, 0.4074], ["Pd", "2a", 0, 0, 0.5953], ["Au", "4e", 0.5, 0.1615, 0.1124], ["Hg", "4e", 0.5, 0.1282, 0.7306], ["In", "2b", 0.5, 0, 0.3618]], "relaxed_in": "r²SCAN", "before_relaxation": {"source": "a calculated one from the Open Quantum Materials Database", "space_group": "Amm2", "cell": {"a": 4.031, "b": 14.049, "c": 7.993}, "sites": [["La", "2a", 0, 0, 0], ["La", "4d", 0, 0.2033, 0.4106], ["Pd", "2a", 0, 0, 0.5978], ["Au", "4e", 0.5, 0.1624, 0.1135], ["Hg", "4e", 0.5, 0.1299, 0.7352], ["In", "2b", 0.5, 0, 0.358]]}}, "notes_on_the_results": {"notes": ["The formation energy is relative to double hcp La, fcc Pd (ferromagnetic in r²SCAN, unlike the real metal; the moments lower that metal by about 10 meV per Pd atom), fcc Au, solid Hg and tetragonal In.", "No lower state came from starting with parallel or opposed spins."]}, "run_times": {"relaxation_and_ground_state": ["The learned potential PET-MAD, first guess at the structure, which DFT may not use (9 atoms): 13 s on 4 vCPUs (AMD EPYC).", "Our DFT code, r²SCAN single point, 9 runs (9 atoms): from 9 s (168 k-points, light settings) to 23 s (400 k-points) on 4 vCPUs (AMD EPYC), summing to 2.2 min.", "Our DFT code, r²SCAN single point, 4 runs (spin-polarised, light settings): from 9 s (9 atoms, 168 k-points) to 25 s (18 atoms, 96 k-points) on 16 vCPUs, summing to 79 s.", "Our DFT code, r²SCAN relaxation, 2 runs (9 atoms): 16 s (400 k-points, 5 steps) and 22 s (168 k-points, 6 steps) on 16 vCPUs.", "Our DFT code, r²SCAN single point with band energies (9 atoms, 210 k-points, bands at 197 k-points): 45 s on 16 vCPUs (Intel Xeon).", "Our DFT code, r²SCAN single point with density of states (9 atoms, 105 k-points, 840-point k-mesh for the density of states): 18 s on 16 vCPUs (Intel Xeon).", "Our DFT code, r²SCAN+SOC single point with density of states (9 atoms, 105 k-points, 840-point k-mesh for the density of states): 60 s on 16 vCPUs (Intel Xeon).", "Together these used 74 vCPU-minutes."]}}